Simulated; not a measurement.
{"film": "amorphous Si₂N₂O", "guest": "Y", "method": "Plane-wave PAW DFT in our DFT code, at Γ, in fixed periodic cells with one added atom of the guest. Many starts were proposed by a learned potential, and r²SCAN found every structure here, with a cutoff of 330 eV, coarse grids and a held total spin. Energies are single points at those structures, with a free spin and the program's search for lower electronic states, in r²SCAN, r²SCAN+rVV10 and PBEsol at 570 eV, and in HSE06 and DD-PBE0 at 510 eV. (The cutoffs are smooth, and the program's warnings quote their upper ends, 10% higher.) Another method may prefer another site, spin or path than r²SCAN's. DD-PBE0 is PBE0 with 1/ε∞ of exact exchange, here 0.3. A full shell with a wide gap was tested for a magnetic state only in r²SCAN. There is no spin–orbit coupling, and no thermal or zero-point term. A cell's highest filled and lowest empty Kohn–Sham levels are given where they lie at the guest, shifted for its images, which can put them outside the gap.", "cells": "The film is modelled by 6 periodic cells, with no surface, which were chosen from 32 for a low energy, a wide gap and few dangling bonds. First the learned potential PET-MAD-S 1.6 quenched 1 from the melt at a median rate of about 60 K/ps, with springs to keep hot anions from pairing; learned NEP potentials quenched 5 from the melt at a median rate of about 4 K/ps and a chosen density, with springs against gas molecules, and the learned PET-MAD-S 1.6 annealed those. r²SCAN, in an earlier build of our DFT code, then aged each by keeping whichever of over 100 local disturbances lowered it, and r²SCAN+rVV10 relaxed it to zero stress. This record uses 3 of them.", "check_against_measurements": "We found no measured energy of solution or charge level to check these against. Ten ions' bonds in silica, two silicate glasses and As₂Se₃ were a mean of 3.7% from those in X-ray absorption, and mostly too long, which missed our mark of 3%. The measured ions have compensating charges nearby, which these lack, and six are in a glass of another composition.", "known_errors": "Cells scatter by a median 0.14 eV, and in 10 trials another seed's first search moved the stablest energy by a mean of 0.15 eV (each about 6% of a typical one), and at worst by 0.65 eV. In cells four times as large, 9 energies at charge +1 moved by a mean of 0.02 eV (about 1%), 16 at +2 by 0.10 eV (2%), and 10 at higher charges by 0.25 eV (5%), and at worst by 0.53 eV. About a tenth of charged sites have a potential that is centred away from the guest, and can be further off. VASP's r²SCAN, at the same structures, differed from 21 energies of solution by a mean of 0.04 eV (1.5%). A search twice as hard found a site over 0.1 eV lower for 16 of 81 charges, and ended that much higher for 3. Real films have rarer and deeper sites, and other defects, than a few small cells do, and their density may differ.", "film_alone": {"atoms_in_a_cell": {"N": 44, "O": 22, "Si": 44}, "density_g_per_cm3": 2.84, "r²SCAN_permittivity_at_Γ_as_a_median_of_three_cells": {"static": 6.3, "optical": 3.3}, "gap_at_Γ_eV": {"r²SCAN": 3.74, "r²SCAN+rVV10": 3.68, "PBEsol": 3.19, "HSE06": 4.68, "DD-PBE0": 5.89}, "flaws_summed_over_these_cells": {"O with 3 bonds": 1, "Si with 5 bonds": 1, "N with 4 bonds": 1, "N with 2 bonds": 1}}, "definitions": "An energy of solution is that of moving one atom from its own crystal (hcp Y, relaxed in each semilocal method on a dense mesh), or from the vacuum, to the lowest site found in a cell. Any electrons go to or from the middle of that method's gap. A real contact sets another Fermi level, and each eV higher adds the charge × 1 eV, so a negative energy needn't mean that the metal dissolves. A charge is the whole cell's, and needn't be the guest's oxidation state. Its images are corrected by Kumagai and Oba's scheme. Charges from 0 to +3 were tried. A learned potential relaxed over 100 starts in a cell, in its voids and its bonds, and at each charge r²SCAN relaxed the lowest few and some others. The guest replaces no atom, so a slow reaction with the film could end lower. A charge has values only if r²SCAN leaves no loose electron, hole or spin in the film in at least half of the cells, though the film's own bonds may take up or give a pair of electrons. A level under 0 or over the gap lies in a band. Two of the film's atoms count as bonded up to 0.33 Å over their covalent radii's sum, unless both are Si, Ge, B or P and they share two or more N, O or C neighbours. A bond is listed as broken or made only if their distance also changes by over 0.5 Å, and a metal's contacts with metals, Si or Ge aren't listed.", "stablest_charge_at_mid-gap": {"r²SCAN": "+1", "r²SCAN+rVV10": "+1", "PBEsol": "+1", "HSE06": "+1", "DD-PBE0": "+1"}, "its_mean_energy_of_solution_eV": {"from_its_crystal": {"r²SCAN": -2.67, "r²SCAN+rVV10": -2.94, "PBEsol": -2.57}, "from_the_free_atom": {"r²SCAN": -6.78, "r²SCAN+rVV10": -7.27, "PBEsol": -7.19, "HSE06": -6.58, "DD-PBE0": -6.67}}, "references'_moments_μB": {"the_free_atom": 1.0, "an_atom_of_its_crystal": {"r²SCAN": 0.7, "r²SCAN+rVV10": 0.6, "PBEsol": 0.0}}, "mean_charge_levels_over_the_valence_edge_eV": {"r²SCAN": {"+3/+1": 0.47}, "r²SCAN+rVV10": {"+3/+1": 0.46}, "PBEsol": {"+3/+1": 0.33}, "HSE06": {"+3/+1": 1.14}, "DD-PBE0": {"+3/+1": 1.78}}, "methods_agree_on": {"the_stablest_charge": true, "the_sign_from_its_crystal": true, "the_sign_from_the_free_atom": true}, "by_charge": {"+1": {"mean_from_its_crystal_eV": {"r²SCAN": -2.67, "r²SCAN+rVV10": -2.94, "PBEsol": -2.57}, "mean_from_the_free_atom_eV": {"r²SCAN": -6.78, "r²SCAN+rVV10": -7.27, "PBEsol": -7.19, "HSE06": -6.58, "DD-PBE0": -6.67}, "r²SCAN_lowest_sites": {"cell 1": {"from_its_crystal_eV": -1.63, "charge_correction_in_that_eV": 0.39, "film's_bonds_changed": {"broken": {"Si–O": 2}, "made": {"Si–Si": 1}}, "neighbours_Å": "O 2.09, O 2.09, O 2.49, N 2.52, O 2.69, N 2.77, N 3.09", "cell's_moment_μB": 0, "atoms_within_3.6_Å_of_the_guest_xyz": "O -0.94 1.86 0.11; O 1.22 1.11 1.28; O -0.23 -2.03 1.43; N -2.48 -0.07 0.43; O 1.13 -1.68 -1.77; N -1.50 -2.12 -0.96; Si -2.50 1.69 0.35; N -2.05 0.05 -2.31; Si -2.78 -0.90 -1.10; O 0.68 2.71 -1.55; Si 0.60 2.33 2.15; Si -1.48 -2.90 0.69; Si -0.28 -2.40 -2.33; O -0.91 1.93 2.72"}, "cell 2": {"from_its_crystal_eV": -3.89, "charge_correction_in_that_eV": 0.43, "film's_bonds_changed": {"broken": {"Si–N": 1, "Si–O": 3}, "made": {"Si–N": 1, "Si–Si": 1}}, "neighbours_Å": "O 2.10, O 2.17, N 2.25, N 2.73, N 2.88, O 2.89, N 3.20", "cell's_moment_μB": 0, "atoms_within_3.6_Å_of_the_guest_xyz": "O -0.44 -1.47 1.44; O -0.34 -0.36 -2.11; N 1.72 -1.38 -0.46; N -1.42 2.32 -0.24; N 2.07 1.11 -1.68; O 1.74 2.20 0.68; Si 2.51 -0.61 -1.67; N -3.03 -0.02 -1.04; N -0.08 2.24 2.40; O 2.43 -0.94 2.04; Si 2.81 -1.87 0.75; Si 0.23 -1.40 -3.15; Si -2.99 1.65 -0.71; Si -1.25 2.98 1.37"}, "cell 3": {"from_its_crystal_eV": -2.5, "charge_correction_in_that_eV": 0.29, "film's_bonds_changed": {"broken": {"Si–N": 5, "Si–O": 2}, "made": {"Si–N": 4, "Si–O": 1, "Si–Si": 1}}, "neighbours_Å": "O 2.03, N 2.28, O 2.34, N 2.68, N 2.74, O 2.95, N 3.05", "guest's_Bader_charge_e": 2.21, "cell's_moment_μB": 0, "highest_filled_level": {"over_the_film's_valence_edge_eV": -1.46, "share_on_the_guest": 0.01}, "lowest_empty_level": {"over_the_film's_valence_edge_eV": 2.15, "share_on_the_guest": 0.28}, "atoms_within_3.6_Å_of_the_guest_xyz": "O -0.99 1.77 0.13; N 0.18 0.09 2.27; O -2.01 -1.13 0.39; N 1.32 -2.22 0.73; N 0.26 -1.85 -2.01; O 2.69 1.13 -0.42; N 0.00 1.89 -2.39; Si -0.67 2.80 -1.03; Si 1.68 0.80 2.47; Si 0.67 -2.99 -0.71; Si 2.51 -1.08 1.62; O 1.67 2.22 1.61; Si -3.07 -0.38 1.51; Si -2.28 -2.64 -0.32; Si -0.93 0.62 3.37; N -2.42 0.94 2.43; N 2.28 0.19 -2.75"}}}, "+3": {"mean_from_its_crystal_eV": {"r²SCAN": 0.13, "r²SCAN+rVV10": -0.19, "PBEsol": -0.06}, "mean_from_the_free_atom_eV": {"r²SCAN": -3.98, "r²SCAN+rVV10": -4.52, "PBEsol": -4.67, "HSE06": -4.18, "DD-PBE0": -4.35}, "r²SCAN_lowest_sites": {"cell 1": {"from_its_crystal_eV": -0.3, "charge_correction_in_that_eV": 2.51, "film's_bonds_changed": {"broken": {"Si–O": 1}, "made": {"Si–O": 1}}, "neighbours_Å": "O 2.05, O 2.29, O 2.33, O 2.34, N 2.69, N 2.76", "guest's_Bader_charge_e": 2.31, "cell's_moment_μB": 0, "lowest_empty_level": {"over_the_film's_valence_edge_eV": 2.14, "share_on_the_guest": 0.38}, "atoms_within_3.6_Å_of_the_guest_xyz": "O -0.74 0.56 1.83; O -0.87 2.10 -0.33; O 1.31 0.32 -1.90; O -0.16 -2.26 -0.55; N 1.38 2.08 1.01; N 2.72 -0.14 0.44; Si -0.09 2.99 0.88; Si 2.85 0.54 -1.18; Si 2.56 1.01 1.76; N -3.34 -0.56 -1.00; Si -1.66 -2.97 -0.98; Si 1.15 -3.33 -0.36; Si -1.05 1.64 2.96"}, "cell 2": {"from_its_crystal_eV": -0.88, "charge_correction_in_that_eV": 2.61, "film's_bonds_changed": {"broken": {"Si–O": 1}}, "neighbours_Å": "O 2.06, O 2.42, N 2.47, O 2.48, N 2.77, N 2.92, N 3.06", "guest's_Bader_charge_e": 2.3, "cell's_moment_μB": 0, "lowest_empty_level": {"over_the_film's_valence_edge_eV": 1.66, "share_on_the_guest": 0.39}, "atoms_within_3.6_Å_of_the_guest_xyz": "O -0.16 -0.80 -1.89; O 1.54 1.68 0.80; N -1.61 1.87 -0.13; O 0.09 -2.20 1.14; N 2.02 0.93 -1.65; N 2.49 -1.49 -0.27; N -0.29 1.79 2.47; Si 1.81 -2.36 1.05; Si 2.47 -0.82 -1.86; Si 2.70 1.89 -0.36; Si -1.48 2.57 1.50; O 2.18 -1.32 2.23; Si -3.23 1.21 -0.60; N -3.40 -0.42 -1.00; Si 0.19 -1.91 -3.03"}, "cell 3": {"from_its_crystal_eV": 1.58, "charge_correction_in_that_eV": 2.56, "film's_bonds_changed": {"broken": {"Si–N": 2}, "made": {"Si–N": 2}}, "neighbours_Å": "N 2.19, N 2.34, N 2.37, N 2.54, N 2.69, N 3.10", "guest's_Bader_charge_e": 2.18, "cell's_moment_μB": 0, "lowest_empty_level": {"over_the_film's_valence_edge_eV": 0.92, "share_on_the_guest": 0.46}, "atoms_within_3.6_Å_of_the_guest_xyz": "N 0.92 1.94 -0.43; N -0.80 0.94 1.98; N 1.14 -0.87 -1.89; N -2.49 0.42 -0.28; N 0.58 -1.48 2.17; Si -2.44 0.87 1.48; N -0.87 1.28 -2.68; Si -0.02 -0.15 3.15; Si -2.19 1.71 -1.50; Si 2.83 -0.84 -1.19; N 2.87 -1.35 0.52; Si 2.60 1.93 -0.18; Si 0.47 0.22 -3.21; Si 1.70 -2.51 1.23; O 1.21 -3.09 -0.19; Si 0.07 3.35 0.01; O 2.75 1.36 1.39; N -1.59 3.09 -0.52"}}}}, "charges_with_no_value": {"0": "In r²SCAN an electron lies in the film, away from the guest, in most or all of the cells.", "+2": "In r²SCAN much of the spin lies in the film, away from the guest, in most or all of the cells."}, "doubts": ["Some of these results are doubtful; see the notes after them."], "notes_on_the_results": {"doubts": ["At charge +1 in cell 2, the guest binds to or undoes a flaw of the cell's own (O with 3 bonds, Si with 5 bonds), which may hold some of the charge, and may be rarer in a real film.", "At charge +1 in cell 2, the film ends 0.26 eV lower in r²SCAN once the guest is taken out again, and that gain isn't counted.", "At charge +1 in cell 3, the guest binds to or undoes a flaw of the cell's own (N with 2 bonds, N with 4 bonds), which may hold some of the charge, and may be rarer in a real film.", "At charge +3 in cell 2, the guest binds to or undoes a flaw of the cell's own (Si with 5 bonds), which may hold some of the charge, and may be rarer in a real film.", "At charge +3 in cell 3, the guest binds to or undoes a flaw of the cell's own (N with 2 bonds), which may hold some of the charge, and may be rarer in a real film.", "At charge +3, the cells' sites rank quite differently in PBEsol than in r²SCAN, so the mean there is probably too high, and its levels unsure."]}, "run_times": ["the guest's starting places, by geometry alone, 3 runs: 10 to 38 s each on 4 vCPUs (AMD EPYC, Intel Xeon).", "relaxations with a learned potential, and not DFT, 24 runs (111 atoms): 3 to 33 s each on one shared H100.", "relaxations at each charge, in r²SCAN at the searches' cutoff, in our DFT code, 3 runs (111 atoms): 651 to 2,270 s each on 16 vCPUs (AMD EPYC, Intel Xeon).", "single points in r²SCAN, then r²SCAN+rVV10, then PBEsol, with the search for lower states, in our DFT code, 9 runs (110 to 111 atoms): 54 to 345 s each on 8 vCPUs (AMD EPYC, AMD EPYC 9755, Intel Xeon).", "single points in HSE06, then DD-PBE0, with the search for lower states, in our DFT code, 3 runs (110 atoms): 12 to 15 s each on one H200.", "single points in HSE06, then DD-PBE0, with the search for lower states, in our DFT code, 6 runs (111 atoms): 14 to 31 s each on one H100.", "relaxations of the film with the guest taken out, in r²SCAN at the searches' cutoff, in our DFT code, 3 runs (110 atoms): 136 to 177 s each on 4 vCPUs (AMD EPYC 9755).", "single points in r²SCAN, with the search for lower states, in our DFT code, 3 runs (110 atoms): 43 to 106 s each on 8 vCPUs (AMD EPYC 9755, Intel Xeon).", "relaxations at each charge, in r²SCAN at the searches' cutoff, in our DFT code, 2 runs (111 atoms): 148 to 455 s each on 4 vCPUs (AMD EPYC 9755, Intel Xeon).", "the free atom in r²SCAN, in our DFT code (1 atoms): 145 s on 8 vCPUs (AMD EPYC).", "the free atom in r²SCAN+rVV10, in our DFT code (1 atoms): 207 s on 8 vCPUs (AMD EPYC).", "the free atom in PBEsol, in our DFT code (1 atoms): 84 s on 8 vCPUs (AMD EPYC).", "the free atom in HSE06, in our DFT code (1 atoms): 171 s on 8 vCPUs (AMD EPYC).", "the free atom in DD-PBE0, in our DFT code (1 atoms): 186 s on 8 vCPUs (AMD EPYC).", "the guest's own crystal, relaxed in r²SCAN, in our DFT code (2 atoms): 64 s on 8 vCPUs (AMD EPYC).", "the guest's own crystal, relaxed in r²SCAN+rVV10, in our DFT code (2 atoms): 63 s on 8 vCPUs (AMD EPYC).", "the guest's own crystal, relaxed in PBEsol, in our DFT code (2 atoms): 26 s on 8 vCPUs (AMD EPYC)."]}